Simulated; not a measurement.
{"formula": "Tl2InPaSe4", "space_group": "P2/m", "property": "relaxed structure and formation energy", "method": {"name": "r²SCAN+rVV10", "program": "dft", "known_error": "On compounds of Pa to Cm in our tests, with or without rVV10, it missed over 50 measured formation enthalpies by 0.07 to 0.08 eV per atom and 147 volumes by 2.2% on average. Its competing phases and elements may have used any of our builds. Put on one zero, their energies agreed within 0.13 meV per atom in nine of ten, but about one magnetic run in fifty ended in another state."}, "notes": ["A learned potential took the relaxation's first steps, and DFT finished it. No distortion of lower symmetry was looked for, except any that an order of spins or orbitals brings, so the crystal may be unstable against one.", "The values with spin–orbit coupling rest on a further run, with no atom moved and the spins started along c. All the others leave it out. With Pa to Cm we haven't tested the coupling's effect on the formation energy against measurement, and it can differ much between functionals and between programs.", "The hull is built from a list of measured and predicted phases of these elements, in the same method. Most of those were relaxed by a learned potential and then loosely by DFT, which in a few left the potential's cell as it was.", "In our tests the cohesive energies of Th to Cm missed by up to 1 eV per atom.", "Without spin–orbit coupling, which lowers free atoms of Tl, Pb, Bi and Po, the cohesive energy is too high.", "The states at the Fermi level are averaged over about 0.1 eV.", "A label such as Tl1 counts that element's sites, in the structure's order.", "The formation energy is relative to hcp Tl, fcc In, tetragonal Pa and trigonal Se.", "Our list of phases has no other structure of this formula, so none was compared.", "Few compounds of Pa have been made, so a missing competing phase is likelier than usual.", "A partly filled 5f shell has several states in r²SCAN, and a calculation can end in one that is up to 0.1 eV per atom above the lowest, with another gap and another ranking of the magnetic orders.", "The moments on protactinium are the spins alone, without the orbital moment, which opposes the spin and is usually as large or larger. The real moments on protactinium, and their order, may be quite different, or they may vanish.", "Protactinium has no stable isotope, so this crystal is radioactive.", "r²SCAN puts the filled 5f levels of protactinium too high and the empty ones too low, which can close a gap.", "r²SCAN+rVV10 can give a metal moments that are too large, or that the real one lacks, and can choose the wrong order."], "caution": "Some of these results are doubtful; see the notes after them.", "values": {"formation_energy_eV_per_atom": -0.91, "energy_above_hull_meV_per_atom": 64, "cohesive_energy_eV_per_atom": 4.04, "band_gap_eV": 0.0, "states_at_fermi_level_per_eV_per_atom": 0.4, "unenhanced_sommerfeld_coefficient_mJ_per_K2_per_mol_of_atoms": 0.93, "density_g_per_cm3": 7.64, "volume_Å3_per_atom": 29.08, "magnetic_order": "antiferromagnetic", "kind_of_order_is_decided_in_this_method": false, "net_moment_μB_per_formula_unit": 0.0, "formation_energy_with_spin_orbit_eV_per_atom": -0.879, "band_gap_with_spin_orbit_eV": 0.0, "states_at_fermi_level_with_spin_orbit_per_eV_per_atom": 0.42, "dimensions_of_bonding": 3, "is_polar": false, "nearest_neighbours_Å": {"Pa–Se": 2.81, "In–Se": 2.94, "Tl–Se": 3.23}, "neighbours": {"Tl1": "6 Se (4 at 3.31 and 2 at 3.39 Å) [TlSe₆ octahedron, angles 77 to 103°]", "Tl2": "6 Se (2 at 3.23 and 4 at 3.25 Å) [TlSe₆ octahedron, angles 78 to 102°]", "In": "6 Se (4 at 2.94 and 2 at 2.98 Å) [InSe₆ octahedron, angles 83 to 97°]", "Pa": "6 Se (2 at 2.81 and 4 at 2.86 Å) [PaSe₆ octahedron]", "Se1": "1 Pa at 2.81 Å, 2 In at 2.94 Å and 3 Tl (2 at 3.25 and 1 at 3.39 Å)", "Se2": "2 Pa at 2.86 Å, 1 In at 2.98 Å and 3 Tl (1 at 3.23 and 2 at 3.31 Å)"}, "lowest_mixture_of_other_formulas": [{"formula": "Tl2PaSe3", "space_group": "Fddd", "share_of_atoms": 0.75, "formation_energy_eV_per_atom": -1.08, "structure_is_from": "Alexandria"}, {"formula": "InSe", "space_group": "R3m", "share_of_atoms": 0.25, "formation_energy_eV_per_atom": -0.654, "structure_is_from": "the Materials Project"}], "energy_above_that_mixture_meV_per_atom": 64}, "structure": {"cell": {"a": 7.488, "b": 4.106, "c": 7.908, "beta": 106.92}, "sites": [["Tl", "1a", 0, 0, 0], ["Tl", "1e", 0.5, 0.5, 0], ["In", "1f", 0, 0.5, 0.5], ["Pa", "1g", 0.5, 0, 0.5], ["Se", "2m", 0.2521, 0, 0.7069], ["Se", "2n", 0.2738, 0.5, 0.2913]], "relaxed_in": "r²SCAN+rVV10", "before_relaxation": {"source": "a calculated one from the Alexandria database", "space_group": "P2/m", "cell": {"a": 7.83, "b": 4.287, "c": 7.867, "beta": 107.74}, "sites": [["Tl", "1a", 0, 0, 0], ["Tl", "1e", 0.5, 0.5, 0], ["In", "1f", 0, 0.5, 0.5], ["Pa", "1g", 0.5, 0, 0.5], ["Se", "2m", 0.278, 0, 0.7063], ["Se", "2n", 0.2894, 0.5, 0.2971]]}}, "notes_on_the_results": {"notes": ["Through its 6 Se, Tl1 shares edges with 6 Tl, 4 In and 2 Pa, and corners with 6 Pa. Through its 6 Se, Tl2 shares edges with 6 Tl, 2 In and 4 Pa, and corners with 6 In. Through its 6 Se, In shares edges with 6 Tl, 2 In and 4 Pa, and corners with 6 Tl. Through its 6 Se, Pa shares edges with 6 Tl, 4 In and 2 Pa, and corners with 6 Tl.", "The magnetic order is undecided, since the lowest states are too close to rank with confidence."]}, "run_times": {"relaxation_and_ground_state": ["The learned potential PET-MAD, first guess at the structure, which DFT may not use (8 atoms): 12 s on 4 vCPUs (AMD EPYC).", "r²SCAN+rVV10 single point, 2 runs (8 atoms): 18 s (140 k-points, light settings) and 24 s (36 k-points, spin-polarised) on 4 vCPUs (Intel Xeon).", "r²SCAN+rVV10 single point, 13 runs (spin-polarised, light settings): from 4 s (8 atoms, 140 k-points) to 32 s (32 atoms, 36 k-points) on 16 vCPUs, summing to 2.2 min.", "r²SCAN+rVV10 relaxation, 6 runs (spin-polarised): from 20 s (8 atoms, 168 k-points, 9 steps) to 3.8 min (32 atoms, 45 k-points, 8 steps) on 16 vCPUs, summing to 10 min.", "r²SCAN+rVV10 single point with band energies (16 atoms, 224 k-points, bands at 162 k-points, spin-polarised): 2.3 min on 16 vCPUs (Intel Xeon).", "r²SCAN+rVV10 single point with density of states (16 atoms, 40 k-points, 320-point k-mesh for the density of states, spin-polarised): 50 s on 16 vCPUs (Intel Xeon).", "r²SCAN+rVV10+SOC single point with density of states (16 atoms, 40 k-points, 320-point k-mesh for the density of states): 2.5 min on 16 vCPUs (Intel Xeon).", "Together these used 4.8 vCPU-hours."]}}